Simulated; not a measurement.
{"formula": "CuCd2GaS4", "space_group": "Cm", "property": "relaxed structure and formation energy", "method": {"name": "r²SCAN", "program": "dft", "known_error": "On compounds other than oxides and halides in our tests, it missed measured formation enthalpies by 0.06 eV per atom and volumes by 1.6% on average. Its competing phases and elements may have used any of our builds. Put on one zero, their energies agreed within 0.13 meV per atom in nine of ten, but about one magnetic run in fifty ended in another state."}, "notes": ["A learned potential took the relaxation's first steps, and DFT finished it. No distortion of lower symmetry was looked for, except any that an order of spins or orbitals brings, so the crystal may be unstable against one.", "The hull is built from a list of measured and predicted phases of these elements, in the same method. Most of those were relaxed by a learned potential and then loosely by DFT, which in a few left the potential's cell as it was.", "In our tests the cohesive energies of 22 transition metals missed by 0.4 eV per atom on average, and a compound carries its elements' errors in proportion.", "A label such as Cd1 counts that element's sites, in the structure's order.", "The formation energy is relative to fcc Cu, hcp Cd, α-Ga and orthorhombic S₈.", "Our list of phases has no other structure of this formula, so none was compared.", "The relaxed crystal is itself among the listed phases, one from the Materials Project.", "r²SCAN puts Cu's and Ag's filled d levels too high, so such a compound's gap is typically 0.6 to 1.1 eV too narrow, and can close."], "caution": "Some of these results are doubtful; see the notes after them.", "values": {"formation_energy_eV_per_atom": -0.686, "energy_above_hull_meV_per_atom": 74, "cohesive_energy_eV_per_atom": 3.27, "band_gap_eV": 0.28, "gap_is_direct": true, "least_direct_gap_eV": 0.28, "density_g_per_cm3": 4.62, "volume_Å3_per_atom": 21.87, "magnetic_order": "none", "dimensions_of_bonding": 3, "is_polar": true, "nearest_neighbours_Å": {"Ga–S": 2.28, "Cu–S": 2.3, "Cd–S": 2.45}, "neighbours": {"Cu": "4 S (1 at 2.30, 2 at 2.33 and 1 at 2.42 Å) [CuS₄ tetrahedron, angles 103 to 114°]", "Cd1 and Cd2": "4 S at 2.45 to 2.56 Å [CdS₄ tetrahedron, angles 101 to 120°]", "Ga": "4 S (1 at 2.28, 1 at 2.29 and 2 at 2.41 Å) [GaS₄ tetrahedron, angles 105 to 114°]", "S1": "2 Ga at 2.41 Å, 1 Cu at 2.42 Å and 1 Cd at 2.56 Å", "S2": "1 Ga at 2.29 Å and 3 Cd (2 at 2.54 and 1 at 2.56 Å)", "S3": "1 Ga at 2.28 Å, 2 Cu at 2.33 Å and 1 Cd at 2.52 Å", "S4": "1 Cu at 2.30 Å and 3 Cd (1 at 2.45 and 2 at 2.46 Å)"}, "shortest_distances_of_other_pairs_Å": {"Cd–Cd": 3.77, "Cu–Ga": 3.77, "Cd–Ga": 3.8, "Cu–Cu": 3.92, "Ga–Ga": 3.92, "Cu–Cd": 3.93}, "lowest_mixture_of_other_formulas": [{"formula": "CdS", "space_group": "P6_3mc", "share_of_atoms": 0.5, "formation_energy_eV_per_atom": -0.81, "structure_is_from": "the Materials Project"}, {"formula": "CuGaS2", "space_group": "I-42d", "share_of_atoms": 0.5, "formation_energy_eV_per_atom": -0.712, "structure_is_from": "the Materials Project"}], "energy_above_that_mixture_meV_per_atom": 74}, "structure": {"cell": {"a": 14.671, "b": 3.923, "c": 6.804, "beta": 116.66}, "sites": [["Cu", "2a", 0, 0, 0], ["Cd", "2a", 0.2404, 0, 0.8885], ["Cd", "2a", 0.744, 0, 0.4193], ["Ga", "2a", 0.4957, 0, 0.4688], ["S", "2a", 0.045, 0, 0.6993], ["S", "2a", 0.3212, 0, 0.3088], ["S", "2a", 0.5526, 0, 0.2066], ["S", "2a", 0.8247, 0, 0.8229]], "relaxed_in": "r²SCAN", "before_relaxation": {"source": "a calculated one from the Alexandria database", "space_group": "Cm", "cell": {"a": 14.82, "b": 3.969, "c": 6.886, "beta": 116.87}, "sites": [["Cu", "2a", 0, 0, 0], ["Cd", "2a", 0.241, 0, 0.8832], ["Cd", "2a", 0.745, 0, 0.415], ["Ga", "2a", 0.4963, 0, 0.4667], ["S", "2a", 0.0453, 0, 0.698], ["S", "2a", 0.3209, 0, 0.3034], ["S", "2a", 0.5527, 0, 0.203], ["S", "2a", 0.825, 0, 0.8183]]}}, "notes_on_the_results": {"notes": ["With a gap as narrow as this crystal's, r²SCAN can put the wrong valley lowest, as it does in Ge.", "Through its 4 S, Cu shares corners with 2 Cu (Cu–S–Cu 114°), 6 Cd and 4 Ga. Through its 4 S, each Cd shares corners with 3 Cu, 6 Cd (Cd–S–Cd 100 to 107°) and 3 Ga. Through its 4 S, Ga shares corners with 4 Cu, 6 Cd and 2 Ga (Ga–S–Ga 109°).", "No moments survive from a start with parallel spins.", "The band gap is direct, at Γ."]}, "run_times": {"relaxation_and_ground_state": ["The learned potential PET-MAD, first guess at the structure, which DFT may not use (8 atoms): 16 s on 4 vCPUs (AMD EPYC).", "r²SCAN single point, 5 runs (8 atoms): from 7 s (64 k-points, light settings) to 55 s (288 k-points) on 4 vCPUs, summing to 96 s.", "r²SCAN relaxation (8 atoms, 120 k-points, 5 steps): 8 s on 16 vCPUs (Intel Xeon 6975P-C).", "r²SCAN single point with band energies (8 atoms, 135 k-points, bands at 204 k-points): 12 s on 16 vCPUs (AMD EPYC).", "r²SCAN single point with band energies (8 atoms, 135 k-points, bands at 5 k-points): 13 s on 4 vCPUs (AMD EPYC).", "Together these used 14 vCPU-minutes."]}}